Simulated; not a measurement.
{"property": "capture of carriers at a defect's level", "host": "Hf₀.₅Zr₀.₅O₂ in hafnia's polar orthorhombic form, with Hf and Zr in alternate (001) planes", "formula": "HfZrO4", "space_group": "Pc", "defect": "C on a site of O next to Mg on a site of Hf", "symbol": "C_O–Mg_Hf", "level": "(+1/0)", "lies_on": "site 2 of O's 4 kinds (2 Hf and 1 Zr at a mean 2.11 Å in the crystal)", "method": "Every value is calculated by DFT, and not measured, in our plane-wave PAW DFT code. Each is under its method's name: the screened hybrid HSE06; DD-r²SCAN, which is r²SCAN with a share of 1/ε∞ = 0.205 of unscreened exact exchange; the middle-range hybrid HISS; or plain r²SCAN, whose gap is too narrow. The cell has 144 sites, on r²SCAN's lattice, with one mean-value k-point and smooth cutoffs centred on 510 eV (HSE06 and HISS) and 540 eV (DD-r²SCAN and r²SCAN). Each charge's start came from a search of many sites, shapes and spins in r²SCAN and HSE06, on an earlier build. HSE06 relaxed those starts. To find two states that a downhill path joins, one charge's structure is then given the other charge and relaxed. Each method relaxed both states at those spins, and followed each along the line through the minima, with closed shells kept unpolarised. Lower electronic states were searched for at both minima's structures, and not at the other points. The points take a looser SCF tolerance than the default, which moved a test's energy by under 0.2 meV. Where the carrier leaves its orbital on the defect, the difference of the two curves is extended as a straight line. Levels have Kumagai and Oba's correction (Phys. Rev. B 89, 195205), and count from that method's own band edges. The ions beyond the cell are added, as a second vibration that a point charge displaces, to the relaxation energies, Huang–Rhys factors, light, barriers and cross-sections. Cross-sections follow Alkauskas, Yan and Van de Walle (Phys. Rev. B 90, 075202), on each method's anharmonic curves. All take HSE06's electron–phonon coupling with the bands within 26 meV of the edge, uncorrected for the cell's charge, and a point charge's Sommerfeld factor at HSE06's harmonic mean mass. That analysis is by our own code. There is no spin–orbit coupling, dispersion term, vibrational entropy or narrowing of the gap by vibrations.", "lab_check": {"result": "This kind missed most of the marks that were set before it was compared with measurements. Only its levels passed. The figures are HSE06's, mostly for Si, Ge and GaN, and no gate oxide or silicon nitride was checked.", "levels": "Passed in HSE06 and DD-r²SCAN, and missed in the other two. 55 of 57 were found, and missed by 0.13 eV on average (10% of the gap), and by up to 0.67. DD-r²SCAN's missed by 0.13, HISS's by 0.18 and r²SCAN's by 0.28. Differences within a host missed by 0.14 eV, which is 90% of their mean size, though those over 0.2 eV had the right sign in 93% of pairs. The only three in oxides (Ga₂O₃ and ZnO) were all about 0.4 eV too shallow (34 to 71% of their depth). HSE06's gaps of GaN and AlN are 8% too narrow, and the other hybrids' 5 to 16% too wide. Oxides' gaps may be further off.", "relaxation_energies": "Missed. 20 were too large by 0.17 eV on average (53% of the measured mean), as an offset and not a factor, and the other hybrids' were larger still. In GaN about 0.07 eV of that comes from how the measured ones are defined. Changes within a host were good to 28%, and those over 0.1 eV had the right sign in 96% of pairs. Ten phonon energies were 37% too low, largely as they leave out the ions beyond the cell.", "light": "Missed. All 16 energies were too low, by 0.45 eV on average (17%; DD-r²SCAN's missed by 12% and HISS's by 11%) and by up to 1.3 in ZnO, though changes over 0.2 eV within a host all had the right sign. Ten widths in GaN were within 11% on average, but their order was unreliable.", "cross_sections": "Missed badly. 30 of 44 got a value. The 16 that release under three times their relaxation energy were off by a median factor of 10, and by up to 10⁵. The other 14 were off by a median factor of about 6,000, and by up to 10¹⁰ or more, nearly all too low, as were all 7 at attractive centres.", "barriers": "Missed. The cross-sections' own had a value for only 11, which missed by 0.02 eV on average, or as much as their size. Of the 16 classical barriers on the curves, 8 were under 0.1 eV, and the rest were 0.12 to 2.3 eV. So a high barrier or a small cross-section here doesn't show that the real capture is slow."}, "known_error": "A random sample, of 69 levels of 25 defects, was repeated in HSE06 in a cell about twice as large, at one k-point. In gaps over 2 eV the levels moved by 0.3% of the gap on average, the relaxation energies by 1.5% of their mean and the barriers by 5% of theirs. In narrower gaps those were 1.3%, 7% and 27%, the last mostly in a few cases. Cross-sections typically moved under twofold, but at worst by over 10⁵ (in Ge). By the later, fuller set of those repeats, about one in nine distances between the minima, and one in seven Huang–Rhys factors, moved by 10% or more. Searching 26 crossings in all coordinates changed their barriers by about 20% of their mean, and lowered 5 by over 0.1 eV. In a small cell, VASP's HSE06 repeated 172 sums of the two relaxation energies to 0.3% of their mean in the wider gaps, and to 0.5% in the narrower. In one more it ended in another electronic state, and was 55% higher. A barrier that rests on an extended curve is rough. Searching 61 defects again, with three times the random moves, found a lower state at 7 of their 183 stable charges (4%).", "definitions": "Q is the mass-weighted distance along the straight line from the higher charge's minimum (x = 0) to the lower's (x = 1). A charge's relaxation energy is its energy at the other's structure above its own minimum. Its phonon energy is from the cell's curvature along Q about that minimum, and its Huang–Rhys factor counts the phonons in its relaxation. A barrier on the curves is the least classical energy at which the two states meet, with the carrier at its band's edge. Tunnelling or a crossing off the line can make a real activation energy far lower, and a repulsive centre's field adds to it. Marcus's is (released − λ)²/4λ, for the mean relaxation energy λ, where the two are within twofold. A capture is inverted if it releases more than the final charge's relaxation energy. Light's energies are vertical ones, between the level and that band's edge. They're given where they lie in the gap and both charges keep the carrier on the defect, and don't show that it glows. A width is at half height, for a Gaussian. It takes one vibration along the line for all those in the cell, and so is narrower than they would give wherever soft and stiff ones both take part. A cross-section is for direct capture by many phonons alone, into one final structure, and is the coefficient over √(3kT/m), with the density-of-states mass. It leaves out capture through excited or hydrogen-like states, other vibrations, Auger capture and light, so a real one can be far larger. The carrier is taken to be in its band, though many oxides trap holes by themselves. A host's atom between the sites, with an empty site beside it, has sometimes just swung aside by about 1 Å, with its bonds whole. A small v is a vacancy.", "notes_with_values_in_HSE06_unless_they_name_another_method": ["In this host HSE06 traps a hole with no defect, about 0.35 eV from its band's edge. So a defect binds one only by as much as its level is deeper than that.", "Some of these results are doubtful; see the notes after them."], "band_gap_eV": {"HSE06": 5.62, "DD-r²SCAN": 6.33, "HISS": 6.49, "r²SCAN": 4.47}, "level_above_valence_band_eV": {"HSE06": 5.01, "DD-r²SCAN": 5.36, "HISS": 5.7, "r²SCAN": 4.15}, "distance_between_the_minima_u½Å": {"HSE06": 2.77, "DD-r²SCAN": 2.87, "HISS": 2.88, "r²SCAN": 2.63}, "longest_move_of_an_atom_Å": {"HSE06": 0.17, "DD-r²SCAN": 0.17, "HISS": 0.17, "r²SCAN": 0.17}, "part_of_each_relaxation_energy_from_ions_beyond_the_cell_eV": 0.29, "states": [{"charge": 1, "net_spin_μB": 1, "structure_in_HSE06": "One Mg lies 0.49 Å from a 7-fold site of Hf, with 6 O at 1.95 to 2.31 Å and 1 C at 2.23 Å. One C lies between the sites, with 2 O at 1.38 to 1.40 Å, 1 Mg at 2.23 Å and 1 Hf at 2.26 Å. A 3-fold site of O is empty, 2.51 Å from the Mg and 1.35 Å from the C. Those two atoms are 2.23 Å apart.", "relaxation_energy_eV": {"HSE06": 0.99, "DD-r²SCAN": 1.05, "HISS": 1.09, "r²SCAN": 0.9}, "phonon_energy_meV": {"HSE06": 28, "DD-r²SCAN": 28, "HISS": 29, "r²SCAN": 28}, "Huang_Rhys_factor": {"HSE06": 28.0, "DD-r²SCAN": 31.0, "HISS": 31.0, "r²SCAN": 26.0}}, {"charge": 0, "net_spin_μB": 2, "structure_in_HSE06": "One Mg lies 0.51 Å from a 7-fold site of Hf, with 6 O at 1.95 to 2.41 Å and 1 C at 2.20 Å. One C lies between the sites, with 2 O at 1.39 to 1.41 Å, 1 Mg at 2.20 Å, 1 Hf at 2.26 Å and 1 Zr at 2.88 Å. A 3-fold site of O is empty, 2.52 Å from the Mg and 1.48 Å from the C. Those two atoms are 2.20 Å apart.", "relaxation_is_a_rough_one_from_an_extended_curve_in": "HSE06 and r²SCAN", "relaxation_energy_eV": {"HSE06": 0.78, "DD-r²SCAN": 0.83, "HISS": 0.88, "r²SCAN": 0.72}, "phonon_energy_meV": {"HSE06": 25, "DD-r²SCAN": 26, "HISS": 26, "r²SCAN": 24}, "Huang_Rhys_factor": {"HSE06": 23.0, "DD-r²SCAN": 25.0, "HISS": 26.0, "r²SCAN": 22.0}}], "electron_capture": {"reaction": "C_O–Mg_Hf(+1) + e⁻ → C_O–Mg_Hf(0)", "centre": "attractive", "energy_released_eV": {"HSE06": 0.61, "DD-r²SCAN": 0.97, "HISS": 0.8, "r²SCAN": 0.31}, "barrier_rests_on_an_extended_curve_in": "HSE06, DD-r²SCAN and r²SCAN", "barrier_on_the_curves_eV": {"HSE06": 0.01, "DD-r²SCAN": 0.0, "HISS": 0.0, "r²SCAN": 0.06}, "Marcus's_barrier_eV": {"HSE06": 0.02, "DD-r²SCAN": 0.0, "HISS": 0.01, "r²SCAN": 0.08}, "emitted_light_eV": {"DD-r²SCAN": 0.14}, "absorbed_light_that_frees_the_carrier_eV": {"HSE06": 1.6, "DD-r²SCAN": 2.02, "HISS": 1.89, "r²SCAN": 1.21}, "doubts_on_the_cross_section": "A value over 2.4e-14 cm² passes what s-wave scattering allows at 300 K, so it only shows that the capture is very fast.", "direct_multiphonon_cross_section_at_300_K_cm²": {"HSE06": 2e-13, "DD-r²SCAN": 2.9e-13, "HISS": 3.1e-13, "r²SCAN": 2.8e-14}, "its_range_among_the_hybrids_in_decades": 0.2, "in_HSE06": {"coupling_eV_per_u½Å": 0.036, "coupling_taken_at": "C_O–Mg_Hf(0)", "Sommerfeld_factor_at_300_K": 9.2, "coefficient_at_300_K_cm³_per_s": 1.7e-06, "cross_section_cm²": {"150 K": 4.4e-13, "450 K": 1.2e-13}, "its_activation_energy_near_300_K_eV": -0.03}}, "hole_capture": {"reaction": "C_O–Mg_Hf(0) + h⁺ → C_O–Mg_Hf(+1)", "centre": "neutral", "energy_released_eV": {"HSE06": 5.01, "DD-r²SCAN": 5.36, "HISS": 5.7, "r²SCAN": 4.15}, "barrier_rests_on_an_extended_curve_in": "HSE06, DD-r²SCAN, HISS and r²SCAN", "barrier_on_the_curves_eV": {"HSE06": "over 2.5", "DD-r²SCAN": "over 2.5", "HISS": "over 2.5", "r²SCAN": "over 2.5"}, "Marcus's_barrier_eV": {"HSE06": "over 2.5", "DD-r²SCAN": "over 2.5", "HISS": "over 2.5", "r²SCAN": "over 2.5"}, "emitted_light_eV": {"HSE06": 4.02, "DD-r²SCAN": 4.31, "HISS": 4.6, "r²SCAN": 3.25}, "its_width_at_0_K_eV": {"HSE06": 0.5, "DD-r²SCAN": 0.51, "HISS": 0.52, "r²SCAN": 0.48}, "absorbed_light_that_frees_the_carrier_eV": {"DD-r²SCAN": 6.19}, "doubts_on_the_cross_section": "In HSE06 the capture releases over three times its relaxation energy, where one vibration gives far too little, and other routes usually take over. The coupling along the line is very weak, as it is where symmetry forbids it, so other vibrations, or a band just past the edge, may carry the capture.", "direct_multiphonon_cross_section_at_300_K_cm²": {"HSE06": "under 1e-24", "DD-r²SCAN": "under 1e-24", "HISS": "under 1e-24", "r²SCAN": "under 1e-24"}, "in_HSE06": {"coupling_eV_per_u½Å": 0.0013, "coupling_taken_at": "C_O–Mg_Hf(0)", "Sommerfeld_factor_at_300_K": 1.0}}, "agreement_between_methods": {"the_level_lies": {"in the gap's upper half": "HSE06, DD-r²SCAN, HISS and r²SCAN"}, "the_lower_barrier_on_the_curves_is": {"the electron's": "HSE06, DD-r²SCAN, HISS and r²SCAN"}, "the_electron's_capture_is": {"not inverted": "HSE06, HISS and r²SCAN", "inverted": "DD-r²SCAN"}, "the_hole's_capture_is": {"inverted": "HSE06, DD-r²SCAN, HISS and r²SCAN"}, "range_of_λ_among_the_hybrids_as_percent_of_its_mean": 11}, "atoms_in_HSE06": {"orbital_that_takes_the_carrier": "By Löwdin's projections at x = 0.5 and one k-point, which can make like atoms differ, it has 39% on Zr1 (mostly d), 14% on Hf1 (mostly d), 12% on Zr3 (mostly d) and 6% on C1 (mostly p), and 4% on the half of the atoms that is furthest from the defect.", "bonds_and_near_distances_that_change_most_Å_from_+1_to_0": ["O2–Mg1 2.306 → 2.408", "Zr2–C1 2.974 → 2.882", "Zr1–O13 2.142 → 2.228", "Hf2–O1 2.670 → 2.592", "Hf1–O12 2.135 → 2.211", "O11–Zr1 2.065 → 2.139"], "columns": "atom | place at x = 0, in Å from the defect's middle | move to x = 1, in Å | moments at x = 0 and 1, in μB | Bader charges likewise", "nearest_atoms": ["Mg1 | -0.97 -1.16 0.18 | 0.01 -0.02 -0.01 | 0.04 0.05 | 1.76 1.75", "C1 | 0.03 0.83 0.34 | -0.07 -0.03 0.14 | 0.44 0.50 | 0.49 0.44", "O1 | -1.15 0.89 -0.36 | -0.06 -0.01 0.09 | 0.13 0.14 | -1.34 -1.34", "O2 | -0.24 0.45 1.66 | -0.07 0.00 0.15 | 0.10 0.11 | -1.31 -1.30", "O3 | -2.26 -1.74 1.51 | 0.00 0.01 0.00 | 0.00 0.00 | -1.43 -1.43", "O4 | 0.32 -2.01 -1.13 | 0.00 -0.01 0.01 | 0.01 0.02 | -1.45 -1.46", "O5 | -2.46 -1.78 -1.10 | 0.00 0.00 -0.01 | 0.00 0.00 | -1.41 -1.42", "O6 | 0.43 -2.09 1.49 | 0.00 0.00 0.01 | 0.00 0.01 | -1.41 -1.42", "Hf1 | 1.88 2.13 0.27 | -0.05 -0.10 -0.04 | 0.09 0.26 | 2.68 2.57", "Zr1 | 1.54 -0.81 -2.46 | -0.01 0.09 0.03 | 0.03 0.39 | 2.71 2.41", "O7 | 3.42 0.95 -0.56 | 0.06 0.00 -0.01 | 0.01 0.03 | -1.39 -1.40", "O8 | 0.47 3.12 1.52 | -0.01 -0.01 0.00 | 0.02 0.03 | -1.37 -1.37", "O9 | 0.28 3.02 -1.08 | -0.03 0.04 0.04 | 0.01 0.03 | -1.38 -1.40", "Zr2 | -1.15 2.07 2.77 | -0.02 0.03 0.02 | 0.02 0.04 | 2.75 2.73", "O10 | 2.35 0.97 -3.07 | 0.07 0.00 -0.12 | 0.00 0.03 | -1.37 -1.39", "Zr3 | -1.05 2.00 -2.38 | 0.05 -0.04 0.05 | 0.02 0.12 | 2.73 2.69", "Hf2 | -3.48 2.02 0.29 | 0.01 -0.01 0.00 | 0.01 0.01 | 2.76 2.76", "O11 | 0.46 -2.08 -3.68 | -0.02 0.00 0.01 | 0.00 0.01 | -1.37 -1.38", "O12 | 3.10 3.39 1.48 | -0.01 -0.03 -0.02 | 0.00 0.01 | -1.38 -1.38", "O13 | 3.08 -1.71 -3.64 | 0.04 -0.01 0.01 | 0.00 0.01 | -1.38 -1.38"]}, "curves_in_HSE06": {"columns": "x | Q in u½Å | the cell's energy in eV above its own minimum, of C_O–Mg_Hf(+1) | of C_O–Mg_Hf(0). Brackets mark a point that the curve leaves out, as one charge's electrons are changing their state there or before it, and a dash one that wasn't obtained.", "points": ["-1.86 | -5.14 | 2.604 | –", "-1.37 | -3.79 | 1.404 | –", "-0.90 | -2.50 | 0.604 | –", "-0.44 | -1.22 | 0.143 | (0.636)", "0.00 | 0.00 | 0.000 | (0.444)", "0.25 | 0.69 | 0.045 | 0.286", "0.50 | 1.38 | 0.178 | 0.135", "0.75 | 2.07 | 0.398 | 0.035", "1.00 | 2.77 | 0.703 | 0.000", "1.50 | 4.15 | 1.559 | 0.152", "1.99 | 5.51 | 2.678 | 0.609", "2.49 | 6.89 | (4.021) | 1.406", "3.01 | 8.33 | – | 2.604"]}, "host_crystal": {"primitive_cell_Å": ["0.0000 5.0511 0.0000", "-0.0077 0.0000 5.0781", "5.2654 0.0000 -0.0080"], "supercell_matrix": [[-2, 1, -1], [1, -2, -1], [-1, -2, 1]], "nearest_image_Å": 12.5, "means_over_directions_in_r²SCAN": {"optical_permittivity": 4.88, "static_permittivity": 23.6, "mean_longitudinal_optical_phonon_meV": 83}, "masses_of_one_band_and_valley_in_HSE06": {"electron": {"density_of_states": 1.8, "harmonic_mean": 1.8}, "hole": {"density_of_states": 2.5, "harmonic_mean": 1.7}}}, "notes_on_the_results": {"notes_with_values_in_HSE06_unless_they_name_another_method": ["In C_O–Mg_Hf(+1), C has left its site.", "C_O–Mg_Hf(+1) is never the lowest charge (a negative U), by at least 0.00 eV: +2 and -1 are equal at 3.65 eV from the valence band's edge.", "This C_O–Mg_Hf(0) lies 1.32 eV above the lowest that was found at that charge, and so is metastable. The level between the two charges' lowest states is at 3.69 eV from the valence band's edge.", "In C_O–Mg_Hf(0), C has left its site.", "C_O–Mg_Hf(0) is never the lowest charge (a negative U), by at least 0.04 eV: +2 and -1 are equal at 3.65 eV from the valence band's edge.", "In DD-r²SCAN the carrier changes its orbital on the defect between the minima. The curves keep to one orbital, so barriers beyond that change are less sure."]}, "run_times": ["HSE06 relaxation and search for lower electronic states in our DFT code, 4 runs (144 atoms): 28 to 104 s each on one H100.", "HSE06 in our DFT code: both charges' relaxations, the points of both curves, and the searches for lower electronic states (144 atoms): 267 s on one H100.", "HSE06 relaxation of the perfect supercell, and band edges in the primitive cell, in our DFT code (144 atoms): 24 s on one H200.", "HSE06 electron–phonon couplings with the band edges in our DFT code (144 atoms): 184 s on one H100.", "DD-r²SCAN in our DFT code: both charges' relaxations, the points of both curves, and the searches for lower electronic states (144 atoms): 334 s on one H100.", "DD-r²SCAN relaxation of the perfect supercell, and band edges in the primitive cell, in our DFT code (144 atoms): 24 s on one H200.", "HISS in our DFT code: both charges' relaxations, the points of both curves, and the searches for lower electronic states (144 atoms): 461 s on one H100.", "HISS relaxation of the perfect supercell, and band edges in the primitive cell, in our DFT code (144 atoms): 34 s on one H200.", "r²SCAN in our DFT code: both charges' relaxations, the points of both curves, and the searches for lower electronic states (144 atoms): 1,469 s on 32 vCPUs (Intel Xeon 6975P-C).", "r²SCAN relaxation of the perfect supercell, and band edges in the primitive cell, in our DFT code (144 atoms): 17 s on 32 vCPUs (AMD EPYC)."]}